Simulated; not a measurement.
{"formula": "Mg6Pd2Sn", "space_group": "Immm", "property": "relaxed structure and formation energy", "method": {"name": "r²SCAN", "program": "dft", "known_error": "On alloys and other crystals with few anions or none in our tests, it missed measured formation enthalpies by 0.05 eV per atom and volumes by 1.5% on average. Its competing phases and elements may have used any of our builds. Put on one zero, their energies agreed within 0.13 meV per atom in nine of ten, but about one magnetic run in fifty ended in another state."}, "notes": ["A learned potential took the relaxation's first steps, and DFT finished it. No distortion of lower symmetry was looked for, except any that an order of spins or orbitals brings, so the crystal may be unstable against one.", "The values with spin–orbit coupling rest on a further run, with no atom moved. All the others leave it out.", "The hull is built from a list of measured and predicted phases of these elements, in the same method. Most of those were relaxed by a learned potential and then loosely by DFT, which in a few left the potential's cell as it was.", "In our tests the cohesive energies of 22 transition metals missed by 0.4 eV per atom on average, and a compound carries its elements' errors in proportion.", "The states at the Fermi level are averaged over about 0.1 eV.", "A label such as Mg1 counts that element's sites, in the structure's order.", "The formation energy is relative to hcp Mg, fcc Pd (ferromagnetic in r²SCAN, unlike the real metal; the moments lower that metal by about 10 meV per Pd atom) and grey Sn.", "Our list of phases has no other structure of this formula, so none was compared.", "r²SCAN puts grey tin, the reference for Sn, about 0.1 eV per atom too far below white tin, the metal (against the real difference in Mehl et al., arXiv:2010.07168). So a metal's formation energy can be about 0.1 eV too high for each Sn atom, as our fit to measured intermetallics also finds, with a wide scatter. That changes its energy above the hull only where elemental Sn is a competing phase."], "structure": {"cell": {"a": 8.509, "b": 8.912, "c": 9.68}, "sites": [["Mg", "8l", 0, 0.1952, 0.1611], ["Mg", "8m", 0.2919, 0, 0.2496], ["Mg", "8n", 0.3178, 0.2936, 0], ["Pd", "4e", 0.1732, 0, 0], ["Pd", "4i", 0, 0, 0.3591], ["Sn", "2b", 0, 0.5, 0.5], ["Sn", "2d", 0.5, 0, 0.5]], "relaxed_in": "r²SCAN", "before_relaxation": {"source": "a calculated one from the Alexandria database", "space_group": "Immm", "cell": {"a": 8.6, "b": 8.75, "c": 9.99}, "sites": [["Mg", "8l", 0, 0.193, 0.1588], ["Mg", "8m", 0.2925, 0, 0.2492], ["Mg", "8n", 0.3146, 0.2986, 0], ["Pd", "4e", 0.1777, 0, 0], ["Pd", "4i", 0, 0, 0.3599], ["Sn", "2b", 0, 0.5, 0.5], ["Sn", "2d", 0.5, 0, 0.5]]}}, "values": {"formation_energy_eV_per_atom": -0.38, "energy_above_hull_meV_per_atom": 58, "cohesive_energy_eV_per_atom": 2.79, "band_gap_eV": 0.0, "states_at_fermi_level_per_eV_per_atom": 0.37, "unenhanced_sommerfeld_coefficient_mJ_per_K2_per_mol_of_atoms": 0.87, "density_g_per_cm3": 4.32, "volume_Å3_per_atom": 20.39, "magnetic_order": "none", "formation_energy_with_spin_orbit_eV_per_atom": -0.379, "band_gap_with_spin_orbit_eV": 0.0, "states_at_fermi_level_with_spin_orbit_per_eV_per_atom": 0.37, "dimensions_of_bonding": 3, "is_polar": false, "nearest_neighbours_Å": {"Mg–Pd": 2.59, "Pd–Sn": 2.78, "Mg–Sn": 3.0}, "neighbours": {"Mg1": "3 Pd (1 at 2.59 and 2 at 2.76 Å), 7 Mg at 3.12 to 3.36 Å and 1 Sn at 3.13 Å", "Mg2": "2 Pd at 2.62 and 2.70 Å (90° apart), 2 Sn at 3.00 Å and 9 Mg at 3.15 to 3.57 Å", "Mg3": "3 Pd (2 at 2.77 and 1 at 2.89 Å), 2 Sn at 3.04 and 3.27 Å and 10 Mg at 3.10 to 3.68 Å", "Pd1": "8 Mg (2 at 2.62, 4 at 2.76 and 2 at 2.89 Å), 1 Sn at 2.78 Å and 1 Pd at 2.95 Å", "Pd2": "8 Mg (2 at 2.59, 2 at 2.70 and 4 at 2.77 Å) and 1 Pd at 2.73 Å", "Sn1": "2 Pd at 2.78 Å and 8 Mg (4 at 3.00 and 4 at 3.04 Å)", "Sn2": "12 Mg (4 at 3.00, 4 at 3.13 and 4 at 3.27 Å) [icosahedron]"}, "lowest_mixture_of_other_formulas": [{"formula": "Mg2Pd", "space_group": "Fd-3m", "share_of_atoms": 0.667, "formation_energy_eV_per_atom": -0.528, "structure_is_from": "the Materials Project"}, {"formula": "Mg2Sn", "space_group": "Fm-3m", "share_of_atoms": 0.333, "formation_energy_eV_per_atom": -0.26, "structure_is_from": "the Materials Project"}], "energy_above_that_mixture_meV_per_atom": 58}, "notes_on_the_results": {"notes": ["The relaxed crystal is itself among the listed phases, one from Alexandria.", "No moments survive from a start with parallel spins."]}, "run_times": {"relaxation_and_ground_state": ["The learned potential PET-MAD, first guess at the structure, which DFT may not use (18 atoms): 11 s on 4 vCPUs (Intel Xeon).", "r²SCAN single point, 2 runs (18 atoms): 27 s (96 k-points, light settings) and 31 s (3×3×3 k-mesh, spin-polarised) on 4 vCPUs (Intel Xeon).", "r²SCAN single point, 2 runs (18 atoms): 15 s (96 k-points, spin-polarised, light settings) and 35 s (256 k-points) on 16 vCPUs (Intel Xeon).", "r²SCAN relaxation, 2 runs (18 atoms): 19 s (108 k-points, 5 steps) and 30 s (256 k-points, 7 steps) on 16 vCPUs (Intel Xeon).", "r²SCAN single point with band energies (18 atoms, 5×5×5 k-mesh, bands at 102 k-points): 28 s on 16 vCPUs (Intel Xeon).", "r²SCAN single point with density of states (18 atoms, 4×4×4 k-mesh, 8×8×8 k-mesh for the density of states): 19 s on 16 vCPUs (Intel Xeon).", "r²SCAN+SOC single point with density of states (18 atoms, 4×4×4 k-mesh, 8×8×8 k-mesh for the density of states): 88 s on 16 vCPUs (Intel Xeon).", "Together these used 67 vCPU-minutes."]}}